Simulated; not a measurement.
{"material": "5 layers of MoS₂, stacked as AbA CaC BcB CaC AcA", "series": ["5 layers of MoS₂: the stacking changes"], "method": "Plane-wave PAW DFT in VASP, with static nuclei and a dipole correction, for a free-standing stack. It's relaxed in r²SCAN+rVV10 at 380 eV and 12×12 k-points, and again in each of rev-vdW-DF2, optB86b-vdW and LDA, on that method's own lattice. The lattice is the lone layer's. HSE06-D3(BJ) gives single points on the r²SCAN+rVV10 structures, at 350 eV and 6×6 k-points. Levels are generalised Kohn–Sham ones, on the mesh and the lines of symmetry, or for HSE06 on its mesh and at the main method's edges and valleys. Spin–orbit coupling is left out unless it's named, and starts with spin were tried in r²SCAN+rVV10. Each layer's type of structure is assumed, and it may never have been made in that form. The stacking is chosen, and keeps its threefold symmetry. It needn't be the lowest. The FFT grids are set by hand, so that compared runs share them, and VASP warns wherever one is under its accurate size.", "definitions": "A stacking's letters are its planes' sites from the bottom, with capitals for the anions and a space between layers. Two layers are parallel if the sites run the same way from the first plane of each to its second. The binding energy is against the layers alone on the same lattice, per area of one interface, and a spacing is between the facing planes of atoms. The potential's step is the electrostatic potential in the vacuum above less that below, and so is positive where the dipole points up. An electron's vacuum level is that much higher below than above. The polarisation is the dipole per area, which is ε₀ times the step. The moved electrons are those that cross the middle of a gap as the layers are put together.", "known_errors": ["Against measurements, r²SCAN+rVV10's mean absolute error, as a share of their mean, is 16% for the steps of BN's and four dichalcogenides' parallel stacks of 2 to 6 layers (chiefly Wang et al., arXiv:2108.07659, and Cao et al., arXiv:2407.20303; 14 values, mostly too low; 18% in changes between like cases, with 13 of 16 the right way; mark met); 0.3% for hexagonal layers' lattice constants, against their bulk crystals' (11 values, mostly too high; 2.2% in changes between like cases, with 53 of 53 the right way; mark met); 1.6% for the distances between layers' middles, against their bulk crystals' (13 values, mostly too high; 3.4% in changes between like cases, with 67 of 67 the right way; mark met). The marks are our own, and were set beforehand.", "r²SCAN+rVV10's steps are 10% off measured ones in bilayers and 20% in thicker stacks, for BN and dichalcogenides. It puts MoS₂'s above those of WS₂, MoSe₂ and WSe₂, where the one study of all four puts it lowest.", "The LDA has no long-range dispersion. Its binding energies in an early sample of bilayers differ from r²SCAN+rVV10's by 34% (144 cases, mostly below, and 50% at worst).", "Band edges and gaps weren't checked against measurements. These methods' gaps, HSE06's included, are usually under a free layer's quasiparticle gap."], "layers": [{"layer": "MoS₂", "structure": "trigonal prismatic (H)", "r²SCAN+rVV10": {"own_lattice_constant_A": 3.171, "strain_percent": 0.0, "size_of_its_own_step_V": 0.0}}], "each_layer_against_the_one_below": ["parallel", "parallel", "parallel", "antiparallel"], "lattice_constant_A": {"r²SCAN+rVV10": 3.171, "rev-vdW-DF2": 3.163, "optB86b-vdW": 3.161, "LDA": 3.12}, "binding_energy_meV_per_A2": {"r²SCAN+rVV10": 22.19, "LDA": 12.66}, "spacings_from_the_bottom_A": {"r²SCAN+rVV10": [3.101, 3.092, 3.092, 3.119], "rev-vdW-DF2": [3.018, 3.018, 3.017, 3.041], "optB86b-vdW": [3.035, 3.035, 3.035, 3.059], "LDA": [2.894, 2.898, 2.899, 2.925]}, "potential's_step_mV": {"r²SCAN+rVV10": 55.5, "rev-vdW-DF2": 62.9, "optB86b-vdW": 59.4, "LDA": 83.6, "HSE06-D3(BJ)": 50.7}, "methods_agree_on_its_sign": "yes", "polarisation_pC_per_m": {"r²SCAN+rVV10": 0.491, "rev-vdW-DF2": 0.557, "optB86b-vdW": 0.526, "LDA": 0.74, "HSE06-D3(BJ)": 0.449}, "rise_of_the_mean_potential_at_the_atoms_from_each_layer_to_the_next_mV": {"r²SCAN+rVV10": [62.7, 55.9, -56.1, -8.6], "rev-vdW-DF2": [71.3, 62.1, -62.2, -10.2], "rev-vdW-DF2 with spin–orbit coupling": [71.2, 61.9, -62.1, -10.2], "optB86b-vdW": [66.7, 58.5, -58.5, -9.2], "LDA": [96.0, 81.2, -81.5, -15.3], "HSE06": [57.1, 51.2, -51.4, -7.5]}, "electrons_moved_up_across_each_gap_1e12_per_cm2": {"r²SCAN+rVV10": [-1.79, -1.8, 1.8, 0.05]}, "gap_eV": {"r²SCAN+rVV10": 1.087, "rev-vdW-DF2": 0.943, "rev-vdW-DF2 with spin–orbit coupling": 0.918, "optB86b-vdW": 0.975, "LDA": 0.805, "HSE06": 1.498}, "valence_and_conduction_edges_against_the_vacuum_above_eV": {"r²SCAN+rVV10": [-5.531, -4.444], "rev-vdW-DF2": [-5.543, -4.601], "rev-vdW-DF2 with spin–orbit coupling": [-5.54, -4.623], "optB86b-vdW": [-5.515, -4.54], "LDA": [-5.436, -4.631], "HSE06": [-5.768, -4.27]}, "their_places": {"r²SCAN+rVV10": ["Γ, with 10%, 32%, 32%, 21% and 4% on the layers from the bottom", "K, with 0%, 0%, 100%, 0% and 0% on the layers from the bottom"], "rev-vdW-DF2 with spin–orbit coupling": ["Γ, with 11%, 34%, 31%, 20% and 4% on the layers from the bottom", "0.56 of the way from Γ to K, with 5%, 21%, 42%, 25% and 7% on the layers from the bottom"], "HSE06": ["Γ, with 9%, 31%, 33%, 22% and 4% on the layers from the bottom", "K, with 0%, 0%, 100%, 0% and 0% on the layers from the bottom"]}, "r²SCAN+rVV10_structure": {"cell_A": [[2.7463, -1.5856, 0.0], [2.7463, 1.5856, 0.0], [0.0, 0.0, 43.0]], "fractional_positions": {"S": "0.0000 0.0000 0.1747; 0.0000 0.0000 0.2472; 0.6667 0.6667 0.3193; 0.6667 0.6667 0.3918; 0.3333 0.3333 0.4637; 0.3333 0.3333 0.5362; 0.6667 0.6667 0.6081; 0.6667 0.6667 0.6806; 0.0000 0.0000 0.7531; 0.0000 0.0000 0.8256", "Mo": "0.3333 0.3333 0.2109; 0.0000 0.0000 0.3555; 0.6667 0.6667 0.4999; 0.0000 0.0000 0.6443; 0.6667 0.6667 0.7893"}}, "run_times": ["r²SCAN+rVV10 relaxation in VASP, 3 runs (3 atoms): 91 to 119 s each on 8 vCPUs (AMD EPYC).", "r²SCAN+rVV10 relaxation in VASP (15 atoms): 1,135 s on 16 vCPUs (AMD EPYC).", "r²SCAN+rVV10 single point and bands in VASP (15 atoms): 332 s on 32 vCPUs (Intel Xeon).", "rev-vdW-DF2 relaxation in VASP, 3 runs (3 to 15 atoms): 71 to 470 s each on 8 vCPUs (AMD EPYC, Intel Xeon).", "rev-vdW-DF2 single point and bands in VASP (15 atoms): 346 s on 16 vCPUs (AMD EPYC).", "rev-vdW-DF2 single point and bands with spin–orbit coupling in VASP (15 atoms): 990 s on 32 vCPUs (AMD EPYC).", "optB86b-vdW relaxation in VASP, 3 runs (3 to 15 atoms): 59 to 682 s each on 8 vCPUs (AMD EPYC).", "optB86b-vdW single point and bands in VASP (15 atoms): 289 s on 16 vCPUs (AMD EPYC).", "LDA relaxation in VASP, 3 runs (3 to 15 atoms): 29 to 1,134 s each on 8 vCPUs (AMD EPYC).", "LDA single point and bands in VASP (15 atoms): 343 s on 16 vCPUs (AMD EPYC).", "r²SCAN+rVV10 single points with spin in VASP (15 atoms): 1,128 s on 16 vCPUs (AMD EPYC).", "r²SCAN+rVV10 single points of the layers, together and alone, in VASP (15 atoms): 502 s on 16 vCPUs (AMD EPYC).", "HSE06-D3(BJ) single point in VASP (15 atoms): 1,045 s on 32 vCPUs (AMD EPYC)."]}